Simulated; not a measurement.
{"material": "amorphous SiO₂/largely crystalline HfO₂ with an oxide layer of 75% Ca and 25% Sc", "family": "dipole layers between amorphous silica and largely crystalline hafnia", "design": {"dopant": "Ca", "codopant": "Sc", "share": 25}, "added_cations_1e14_per_cm2": {"Ca": 5.44, "Sc": 1.81}, "method": "Learned potentials made this structure. NEP89 quenched the two films, and PET-MAD relaxed them, and then, with every mass set to 25 u, melted the middle of the stack at 5000 K, held it at 3200 K for 4.5 ps, cooled it to 1400 K in 9 ps and then to 100 K, and relaxed it. r²SCAN at 500 eV (PAW, Γ point, dipole correction) then relaxed it for up to 12 steps, towards 0.12 eV/Å. Atoms tagged 0 stayed where the potentials put them, and those tagged 2 moved as one body. The undoped stacks' and crystalline oxides' values were calculated beforehand in the DFT code, with the same PAW files. A threshold shift is the vacuum step of a blank, which is the same stack with a layer of HfO₂, less this stack's.", "check_against_measurements": "This method missed its check: for six elements, differences between mean shifts were 0.32 V off, where 0.25 was allowed and predicting no change gives 0.44. That supports a large change's direction, and not its size. The other quantities are unchecked. No measured shift was compared for Ca. Measured with Sc alone, in other stacks: −0.05 V for a whole film of its oxide, with fixed charge taken out (Adachi et al., ECS Transactions 11(4), 157, 2007).", "limits": "There is no silicon channel, gate metal or fixed charge, and the layer was put at the interface by hand. The potentials have no explicit long-range electrostatics. PET-MAD's energies favour large dipoles more than r²SCAN's do, so it probably exaggerates differences between layers. The slab's free faces can set its gap. The melt's height is fixed by an assumed volume for each oxide, which the added thickness mostly repeats.", "note": "This is one small glass. Its step scatters from glass to glass by 0.6 to 1.2 V, depending on the layer, so only the mean of many is a prediction. A state's shares are as the DFT code divides it among the atoms, and another division would give other shares.", "zero_of_the_shifts": "The blank only adds HfO₂ to HfO₂, which should shift nothing, yet its vacuum step lies 0.26 ± 0.05 V from that of the stack with no layer, for an unknown cause. So the zero of these shifts is unsure by about that much, and those from the blank were mostly more negative than the measured ones.", "threshold_shift_of_all_cells_V": {"mean": -0.64, "standard_error": 0.078, "cells": 128, "mean_from_the_stack_with_no_layer": -0.376}, "r2SCAN": {"vacuum_step_hafnia_less_silica_eV": -1.92, "slab_gap_eV": 3.782, "highest_filled_state_shares": {"O": 0.94, "Si": 0.04, "Hf": 0.0, "Ca": 0.02, "Sc": 0.0}, "lowest_empty_state_shares": {"O": 0.39, "Si": 0.0, "Hf": 0.61, "Ca": 0.0, "Sc": 0.0}, "threshold_shift_V": 1.124, "largest_force_left_eV_per_angstrom": 0.03, "dopants": {"Ca": {"effective_coordination_number": 5.01, "oxygen_bond_angstrom": 2.333, "share_of_its_oxygens_on_Si": 0.41, "share_of_its_oxygens_on_Hf": 0.59}, "Sc": {"effective_coordination_number": 4.34, "oxygen_bond_angstrom": 2.048, "share_of_its_oxygens_on_Si": 0.6, "share_of_its_oxygens_on_Hf": 0.4}}, "Si_O_Si_bridges": 43, "oxygens_on_one_Si": 11, "O_O_bonds": 0}, "structure_from_the_learned_potentials": {"cell_angstrom": [10.5, 10.5, 29.0], "elements": "O Si O O Si O O O Si O O O Si Si O O Si O O Si Si Si O O O O O O O Si Si O O Si O Si Si O Si O O O O O O O Si O O Si O Si O Si O Si O O O Si O O O Si O O Si Si O O O O O O Hf O O Hf O Hf O Hf O O Hf O O O O O O Hf O O Hf Hf O O Hf O Hf O O O O O O Hf Hf Hf O Hf O Hf Hf O Hf O O O O Hf O O O Hf Hf O O Hf O O O Hf O O Hf O O O Hf O O O Ca O O O Ca Ca O Ca Sc O O O Ca O Ca Sc O", "tags": "11101001111001111000000001101101110011010000100011111010011010010000101122212222121121212211212111112211211111222112112211221221122212111222122111111111111111111", "positions_angstrom": [[8.841, 7.466, 11.011], [8.826, 9.37, 16.443], [6.001, 6.178, 9.339], [5.727, 4.44, 7.539], [4.747, 8.436, 11.897], [9.86, 3.636, 6.14], [4.069, 10.345, 7.878], [10.003, 5.53, 12.928], [2.059, 0.987, 11.103], [6.876, 3.801, 9.911], [3.343, 8.206, 12.721], [3.89, 1.062, 5.536], [5.192, 7.603, 6.324], [6.324, 0.26, 10.848], [1.017, 4.577, 10.112], [3.21, 5.84, 9.416], [1.56, 5.9, 9.479], [2.062, 2.992, 5.888], [9.553, 6.292, 6.298], [6.739, 4.906, 8.697], [4.602, 10.347, 6.333], [10.162, 10.208, 6.766], [0.714, 2.523, 8.076], [4.682, 3.587, 5.452], [3.867, 2.398, 7.794], [5.148, 10.044, 11.758], [1.966, 9.914, 11.416], [0.279, 1.008, 5.968], [8.889, 2.167, 9.554], [8.558, 8.748, 9.766], [3.622, 2.554, 6.175], [1.169, 7.176, 10.471], [7.502, 9.624, 10.924], [6.909, 6.793, 13.663], [6.201, 0.14, 6.501], [4.479, 6.776, 9.167], [10.412, 7.922, 11.093], [0.651, 1.548, 10.501], [4.22, 1.172, 8.82], [3.163, 1.262, 9.994], [7.399, 4.626, 5.564], [4.439, 8.884, 5.626], [8.222, 4.952, 8.011], [5.248, 6.187, 5.529], [5.672, 0.968, 9.532], [1.017, 6.368, 8.005], [5.783, 4.693, 5.947], [9.318, 7.638, 8.633], [8.512, 4.127, 14.504], [8.608, 4.705, 12.987], [1.882, 9.926, 14.143], [1.995, 9.09, 12.805], [10.148, 1.205, 13.532], [8.778, 4.847, 6.464], [7.253, 5.527, 12.667], [7.301, 9.563, 7.003], [8.658, 9.953, 6.225], [2.333, 1.811, 12.446], [0.501, 8.225, 12.71], [10.303, 7.266, 7.389], [7.083, 1.59, 11.512], [10.142, 0.188, 8.32], [4.367, 7.405, 7.694], [7.878, 2.783, 10.664], [7.586, 9.566, 8.606], [0.325, 8.695, 6.735], [10.347, 1.604, 9.087], [0.586, 2.57, 6.46], [8.759, 3.532, 11.834], [6.732, 8.081, 6.601], [9.993, 9.408, 10.491], [4.544, 7.891, 10.386], [8.742, 9.514, 21.534], [5.243, 6.791, 21.733], [1.744, 8.265, 23.119], [7.053, 5.552, 19.938], [3.485, 1.869, 23.543], [10.489, 0.429, 22.013], [5.236, 4.262, 21.536], [10.49, 5.678, 22.02], [8.626, 5.74, 17.767], [5.245, 8.264, 23.123], [3.499, 5.125, 19.788], [1.613, 3.508, 14.17], [6.991, 0.427, 22.02], [7.094, 8.227, 19.882], [6.988, 1.867, 23.548], [1.899, 2.797, 18.03], [10.493, 9.56, 23.486], [1.741, 6.79, 21.731], [5.82, 5.229, 17.724], [8.746, 4.158, 19.315], [1.739, 1.541, 21.727], [10.026, 8.266, 16.205], [8.737, 3.014, 23.124], [1.532, 9.368, 19.34], [3.432, 10.303, 19.794], [8.897, 2.927, 17.608], [3.415, 1.22, 17.614], [1.502, 5.319, 17.838], [1.737, 3.013, 23.12], [6.996, 9.56, 23.496], [3.335, 4.697, 15.987], [8.31, 10.173, 15.171], [3.492, 7.121, 23.543], [7.076, 3.064, 19.534], [0.418, 2.106, 16.066], [5.39, 4.137, 19.41], [0.047, 1.659, 18.079], [1.505, 4.089, 16.059], [10.489, 1.866, 23.544], [3.49, 5.678, 22.018], [8.742, 6.791, 21.732], [1.434, 1.422, 14.329], [1.601, 4.22, 19.481], [8.74, 1.544, 21.731], [0.129, 6.806, 17.738], [10.161, 8.218, 19.176], [3.495, 9.563, 23.494], [10.494, 7.118, 23.547], [9.144, 0.095, 17.585], [8.628, 9.499, 19.426], [5.248, 9.512, 21.538], [5.241, 1.54, 21.734], [10.474, 5.513, 19.825], [8.744, 8.264, 23.121], [6.99, 5.676, 22.021], [10.432, 2.954, 19.656], [1.914, 7.838, 18.139], [3.49, 0.427, 22.017], [6.98, 4.309, 23.497], [1.747, 9.512, 21.533], [1.613, 0.203, 17.857], [5.237, 3.015, 23.122], [6.978, 0.254, 19.782], [10.426, 0.221, 19.856], [5.328, 9.496, 19.37], [8.731, 4.264, 21.539], [6.994, 7.117, 23.548], [1.737, 4.262, 21.537], [6.896, 6.903, 18.396], [10.482, 4.309, 23.494], [3.486, 4.312, 23.494], [4.577, 2.605, 18.491], [4.514, 3.272, 14.872], [7.812, 8.573, 17.479], [8.296, 7.62, 13.951], [5.85, 7.716, 12.842], [6.783, 1.632, 17.837], [8.859, 9.893, 12.914], [5.064, 7.788, 18.384], [0.749, 3.648, 12.001], [10.136, 6.978, 14.341], [0.35, 5.808, 15.771], [5.072, 0.069, 17.687], [6.5, 2.896, 15.897], [8.766, 1.97, 15.172], [6.413, 6.113, 15.061], [3.605, 6.319, 17.536], [7.315, 4.641, 16.124], [3.21, 1.654, 15.71]]}, "structure_after_r2SCAN": {"cell_angstrom": [10.5, 10.5, 29.0], "elements": "O Si O O Si O O O Si O O O Si Si O O Si O O Si Si Si O O O O O O O Si Si O O Si O Si Si O Si O O O O O O O Si O O Si O Si O Si O Si O O O Si O O O Si O O Si Si O O O O O O Hf O O Hf O Hf O Hf O O Hf O O O O O O Hf O O Hf Hf O O Hf O Hf O O O O O O Hf Hf Hf O Hf O Hf Hf O Hf O O O O Hf O O O Hf Hf O O Hf O O O Hf O O Hf O O O Hf O O O Ca O O O Ca Ca O Ca Sc O O O Ca O Ca Sc O", "tags": "11101001111001111000000001101101110011010000100011111010011010010000101122212222121121212211212111112211211111222112112211221221122212111222122111111111111111111", "positions_angstrom": [[8.81, 7.426, 10.96], [8.491, 9.509, 16.236], [6.002, 6.182, 9.347], [5.727, 4.44, 7.539], [4.623, 8.502, 11.846], [9.86, 3.636, 6.14], [4.069, 10.345, 7.878], [9.856, 5.602, 12.845], [2.056, 1.043, 11.102], [6.82, 3.761, 9.875], [3.238, 8.275, 12.703], [3.89, 1.062, 5.536], [5.192, 7.603, 6.324], [6.278, 0.228, 10.809], [0.999, 4.589, 10.079], [3.211, 5.835, 9.42], [1.563, 5.912, 9.473], [2.062, 2.992, 5.888], [9.553, 6.292, 6.298], [6.739, 4.906, 8.697], [4.602, 10.347, 6.333], [10.162, 10.208, 6.766], [0.714, 2.523, 8.076], [4.682, 3.587, 5.452], [3.867, 2.398, 7.794], [5.045, 10.102, 11.704], [1.913, 9.969, 11.388], [0.279, 1.008, 5.968], [8.883, 2.164, 9.54], [8.511, 8.712, 9.747], [3.622, 2.554, 6.175], [1.15, 7.192, 10.456], [7.381, 9.528, 10.893], [6.78, 6.881, 13.565], [6.201, 0.14, 6.501], [4.479, 6.776, 9.167], [10.366, 7.918, 11.048], [0.648, 1.579, 10.491], [4.22, 1.172, 8.82], [3.192, 1.293, 10.02], [7.399, 4.626, 5.564], [4.439, 8.884, 5.626], [8.222, 4.952, 8.011], [5.248, 6.187, 5.529], [5.687, 0.976, 9.492], [1.017, 6.368, 8.005], [5.783, 4.693, 5.947], [9.318, 7.638, 8.633], [8.317, 4.21, 14.398], [8.46, 4.79, 12.893], [1.712, 9.989, 14.108], [1.888, 9.153, 12.776], [9.976, 1.277, 13.372], [8.778, 4.847, 6.464], [7.112, 5.615, 12.562], [7.301, 9.563, 7.003], [8.658, 9.953, 6.225], [2.284, 1.852, 12.462], [0.43, 8.261, 12.651], [10.303, 7.266, 7.389], [7.103, 1.523, 11.469], [10.142, 0.188, 8.32], [4.367, 7.405, 7.694], [7.834, 2.756, 10.622], [7.586, 9.566, 8.606], [0.325, 8.695, 6.735], [10.347, 1.604, 9.087], [0.586, 2.57, 6.46], [8.639, 3.573, 11.79], [6.732, 8.081, 6.601], [9.91, 9.414, 10.486], [4.474, 7.927, 10.346], [8.34, 9.732, 21.318], [4.84, 7.009, 21.517], [1.341, 8.484, 22.902], [6.647, 5.765, 19.725], [3.082, 2.088, 23.326], [10.087, 0.647, 21.796], [4.834, 4.48, 21.32], [10.087, 5.896, 21.803], [8.27, 5.916, 17.594], [4.843, 8.483, 22.907], [3.113, 5.328, 19.594], [1.38, 3.582, 14.05], [6.588, 0.645, 21.804], [6.709, 8.409, 19.64], [6.586, 2.085, 23.332], [1.522, 2.938, 17.893], [10.09, 9.779, 23.27], [1.338, 7.009, 21.515], [5.448, 5.389, 17.508], [8.351, 4.357, 19.119], [1.337, 1.76, 21.51], [9.71, 8.414, 16.066], [8.334, 3.232, 22.907], [1.116, 9.552, 19.135], [3.038, 10.524, 19.56], [8.5, 3.14, 17.382], [3.04, 1.356, 17.531], [1.168, 5.484, 17.664], [1.335, 3.231, 22.904], [6.594, 9.779, 23.28], [2.989, 4.839, 15.828], [8.025, 10.273, 14.928], [3.09, 7.339, 23.326], [6.688, 3.271, 19.317], [0.071, 2.248, 15.897], [4.996, 4.344, 19.196], [-0.35, 1.843, 17.891], [1.172, 4.212, 15.91], [10.087, 2.084, 23.328], [3.088, 5.896, 21.801], [8.339, 7.01, 21.516], [1.213, 1.494, 14.257], [1.225, 4.4, 19.286], [8.337, 1.762, 21.514], [-0.23, 6.954, 17.603], [9.775, 8.423, 18.987], [3.092, 9.782, 23.278], [10.092, 7.337, 23.331], [8.768, 0.269, 17.356], [8.228, 9.691, 19.206], [4.846, 9.73, 21.321], [4.838, 1.758, 21.518], [10.102, 5.728, 19.612], [8.341, 8.483, 22.904], [6.588, 5.895, 21.805], [10.023, 3.166, 19.451], [1.546, 8.001, 17.996], [3.088, 0.646, 21.8], [6.578, 4.528, 23.281], [1.344, 9.73, 21.317], [1.196, 0.36, 17.652], [4.834, 3.233, 22.906], [6.588, 0.446, 19.574], [10.012, 0.435, 19.648], [4.952, 9.66, 19.161], [8.329, 4.482, 21.323], [6.592, 7.335, 23.332], [1.335, 4.48, 21.321], [6.51, 7.078, 18.139], [10.08, 4.527, 23.277], [3.083, 4.53, 23.278], [4.19, 2.778, 18.341], [4.152, 3.399, 14.69], [7.437, 8.744, 17.245], [8.149, 7.734, 13.794], [5.702, 7.781, 12.785], [6.38, 1.823, 17.632], [8.754, 9.955, 12.757], [4.683, 7.969, 18.153], [0.582, 3.669, 11.926], [9.957, 7.103, 14.215], [0.02, 5.922, 15.654], [4.718, 0.237, 17.5], [6.158, 3.017, 15.671], [8.459, 2.036, 14.925], [6.298, 6.255, 14.98], [3.23, 6.517, 17.297], [7.085, 4.692, 15.991], [2.883, 1.795, 15.634]]}, "run_times": ["melt and quench of 2 cells with the learned potential PET-MAD, 64 runs (161 atoms): 2,062 to 7,058 s each on 4 vCPUs (AMD EPYC, Intel Xeon).", "r²SCAN relaxation, 128 runs (161 atoms): 92 to 856 s each on 16 vCPUs (AMD EPYC, Intel Xeon).", "HSE06 single point, 4 runs (161 atoms): 427 to 442 s each on 16 vCPUs (AMD EPYC)."]}